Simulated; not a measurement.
{"film": "amorphous In–Ga oxide (In:Ga = 1:2)", "defect": "two H in an oxygen vacancy", "method": "Plane-wave PAW DFT in VASP 6.6.1, with the potentials In_d, Ga_d_GW, Zn, O and H, at 450 eV, in a periodic amorphous cell of about 72 metal atoms, made self-consistent at the one k-point (¼, ¼, ¼). Each run begins with a rough one in PBEsol, which in a charged cell gives a BRMIX warning, as it starts from neutral atoms. Every run is a single point at a structure that r²SCAN relaxed in our DFT code, in a cell that a learned potential had quenched. A defect's structure is a minimum from a search about one site. It needn't be the lowest there, nor its charge the stable one. The cell has one defect for about 100 O, and a uniform background cancels any charge. Its O are matched to the perfect film's by the least movement, which also names any vacant site, and a distance from the defect is from the nearest of that site and its H. r²SCAN and LAK are meta-GGAs, and HSE06 is a screened hybrid. A shift is a core electron's binding energy, as XPS sees it, less its element's mean in the perfect cell. An initial-state shift has no hole, and is that of the depth of r²SCAN's 1s level, for the metals too. A shift with the hole comes from the cost in total energy of taking an electron from one atom's O 1s, In 3d, Ga 2p or Zn 2p shell and out of the cell, while the valence electrons relax, without spin, and the atoms and the other core electrons are held. That cost less the 1s level's depth is set against its mean over eight O, or two atoms of that metal, drawn at random from the perfect cell, and the difference is added to the initial-state shift. A defect's cell is aligned with the perfect one on the levels of the half of the atoms that lie furthest from the defect. The atoms described are any hydroxyl's O, the nearest metal to any H on metal and, where electrons are trapped, the nearby metal or pair of metals whose spheres gain most s electrons in r²SCAN. Beside an H, those must also match the metals that hold the electrons in our DFT code. If that leaves no O or no metal, the most changed one is added, which is that within 4 Å whose 1s level the defect moves most, up or down. In, Ga and Zn count as bonded to O within 2.65, 2.35 and 2.5 Å, and to H within 2.45, 2.2 and 2.25, and H to O within 1.3.", "film's_making": "The film is modelled by 8 cubic, periodic and stoichiometric cells of 180 atoms, with no surface and no hydrogen of their own. A learned potential cooled each from a melt, at 10 K/ps from 1,900 to 700 K, at no pressure. r²SCAN relaxed the cells to zero pressure, though a cube keeps a shear stress of about 1 GPa, and aged them: it put a vacancy (neutral, and +2) or a proton at each O, or a hydride beside each metal atom, relaxed, undid that and relaxed again, and kept any form that was over 0.04 eV lower with no O–O or metal–metal bond. A wider search can still find lower ones. A sputtered or ALD film isn't made so, and its structure may differ.", "known_errors": "An initial-state shift can have the wrong sign beside a defect: in our first 450 or so defects, r²SCAN's hole added 0.4 to 1.0 eV at a hydroxyl, and took 0.3 to 1.0 eV from a metal with trapped electrons, 0.2 ± 0.1 from a hydride's metal and 0.1 ± 0.2 from an O beside a vacancy. Beside a charged defect that was alone, with no free carriers, the shifts would be roughly 0.2 eV higher for each positive charge and lower for each negative one, which can be 100% of them, and that isn't added. The few drawn atoms leave the zero of the shifts with a hole unsure by about 0.04 eV, or 8% of a shift of 0.5 eV. In five defects' cells, a cutoff of 600 eV or four k-points moved r²SCAN's shifts by at most 0.01 eV, or 2% of their mean size. Between gases, such shifts were within about 5% of those of PySCF with all electrons, though each metal had only two or three gases. No larger cell was tried, and no second code has repeated a film.", "lab_check": "Against hydroxyls' measured O 1s shifts in eight crystalline hydroxides and oxyhydroxides, r²SCAN's were 14% (0.16 eV) off on average, mostly too small, which passes our bar of 25%. LAK's and HSE06's were 12% off. In amorphous InGaZnO₄, ZnGa₂O₄ and ZnAl₂O₄, seven separations of O 1s from a metal's line, less the same in that metal's own oxide, were 92% (0.23 eV) off in r²SCAN, which misses that bar, though the sources themselves scatter by 0.1 to 0.3 eV. The shifts of metal–metal bonds in GaSe and InSe had the right sign and were 33% too small, but are too few for a test. No shift at a vacancy or a hydride was checked.", "series": "XPS shifts: pairs of H in oxygen vacancies in amorphous In–Ga oxide (In:Ga = 1:2)", "cell": {"name": "cell 3, site 164", "atoms_with_no_defect": "In24 Ga48 O108", "side_Å": 12.97, "film's_density_g/cm³": 5.82}, "charge": "0", "hydrogen_is": "two H on metals", "metals_about_the_vacant_site_in_the_perfect_film": "InGa2", "atoms_within_4_Å_of_the_defect_or_described_below,_by_their_numbers_in_this_cell,_xyz_in_Å": "the vacant site: -0.69 0.64 -0.25; H 179: 0.00 0.00 0.00; H 180: -1.46 1.12 -0.88; Ga 69: -1.25 2.67 -0.76; Ga 49: 0.68 1.00 1.16; In 1: 0.42 -0.70 -1.74; O 122: 0.30 2.64 0.47; O 82: -0.39 -0.14 2.35; O 171: -3.28 2.71 -1.01; O 98: 2.21 -0.40 1.07; O 129: 2.00 0.60 -1.46; O 93: 0.66 -2.59 -0.28; O 115: -0.61 3.22 -2.46; In 11: 0.73 -2.01 1.77; O 107: -1.45 -1.68 -1.70; Ga 60: -2.24 -0.68 1.67; O 145: -2.85 1.17 1.69; O 104: -0.46 0.20 -3.48; Ga 38: -4.03 2.03 0.52; O 125: -1.34 -2.38 1.43; Ga 68: -1.22 -2.85 -0.35; Ga 71: -0.53 1.97 -3.81; O 143: -3.77 0.03 -3.02; O 117: -1.77 4.22 0.46; O 162: -3.48 -1.36 0.38; Ga 35: 3.41 -0.01 -0.42; O 128: 1.70 1.40 2.89; In 8: -2.14 -1.26 -3.57; In 23: -4.62 -0.75 -1.26; O 168: 1.56 -2.11 -2.82; Ga 42: -4.26 3.34 -2.39; O 86: -5.32 0.92 -0.11", "atoms": [{"line": "O 1s of atom 171", "is": "the most changed O within 4 Å", "neighbours_(and_how_many_O_each_metal_has)": "Ga at 1.81 Å (4 O), Ga at 1.83 Å (4 O), Ga at 2.04 Å (4 O)", "from_the_defect_Å": 2.42, "in_the_perfect_film": "Ga at 1.86 Å (4 O), Ga at 1.86 Å (4 O), Ga at 1.97 Å (5 O)", "moved_from_there_Å": 0.48, "initial-state_shift_in_r²SCAN_eV": -0.16, "of_which_the_change_from_the_perfect_film_eV": -0.51, "shift_with_the_hole_eV": {"r²SCAN": 0.06, "LAK": 0.06, "HSE06": 0.06}}, {"line": "Ga 2p of atom 49", "is": "the nearest metal to an H on metal", "neighbours": "O at 1.83, 1.96, 2.05 and 2.07 Å; H at 1.68 Å; nearest metal Ga at 2.94 Å", "from_the_defect_Å": 1.68, "in_the_perfect_film": "O at 1.85, 1.94, 1.94, 2.03 and 2.11 Å; nearest metal Ga at 2.86 Å", "moved_from_there_Å": 0.11, "initial-state_shift_in_r²SCAN_eV": 0.12, "of_which_the_change_from_the_perfect_film_eV": 0.1, "shift_with_the_hole_eV": {"r²SCAN": -0.06, "LAK": -0.06, "HSE06": -0.06}}, {"line": "Ga 2p of atom 69", "is": "the nearest metal to an H on metal", "neighbours": "O at 1.90, 1.98, 2.04 and 2.04 Å; H at 1.57 Å; nearest metal Ga at 3.12 Å", "from_the_defect_Å": 1.57, "in_the_perfect_film": "O at 1.87, 1.94, 1.97, 1.97 and 2.12 Å; nearest metal Ga at 2.86 Å", "moved_from_there_Å": 0.24, "initial-state_shift_in_r²SCAN_eV": -0.49, "of_which_the_change_from_the_perfect_film_eV": -0.35, "shift_with_the_hole_eV": {"r²SCAN": -0.56, "LAK": -0.56, "HSE06": -0.6}}], "other_atoms_within_4_Å": {"columns": "the atom (and its neighbours), its distance from the defect in Å, its initial-state shift in r²SCAN, and the change in that from the perfect film, in eV", "rows": ["In 1 (5 O and 1 H, was 6 O) 1.92 -0.37 0.28", "O 122 (InGa2) 2.35 -0.50 0.05", "O 82 (InGa3) 2.38 0.09 0.03", "O 98 (InGa3) 2.49 0.44 -0.14", "O 129 (In2Ga) 2.55 -0.29 0.02", "O 93 (In3Ga) 2.69 -0.32 -0.10", "O 115 (InGa2) 2.77 -0.26 -0.02", "In 11 (6 O) 2.77 0.01 0.03", "O 107 (In2Ga) 2.79 -0.47 0.21", "Ga 60 (5 O) 2.81 -0.22 0.09", "O 145 (InGa2) 2.92 0.39 0.07", "O 104 (In2Ga) 2.94 -0.37 0.11", "Ga 38 (4 O) 3.06 0.11 -0.07", "O 125 (InGa2) 3.08 -0.47 0.03", "Ga 68 (4 O) 3.13 -0.24 0.01", "Ga 71 (4 O) 3.19 -0.05 0.01", "O 143 (In3) 3.33 -0.40 0.01", "O 117 (InGa2) 3.39 -0.02 0.10", "O 162 (In2Ga) 3.43 -0.78 0.01", "Ga 35 (5 O) 3.43 -0.27 -0.06", "O 128 (InGa3) 3.64 0.18 0.06", "In 8 (5 O) 3.65 -0.16 0.11", "In 23 (6 O, was 5 O) 3.69 0.01 0.00", "O 168 (In2Ga) 3.85 -0.46 0.13", "Ga 42 (4 O) 3.88 -0.01 -0.18", "O 86 (InGa2) 3.94 -0.07 -0.04"]}, "initial-state_shifts_in_r²SCAN_of_the_cell's_107_O": {"mean_change_from_the_perfect_film_of_the_17_within_4_Å_eV": 0.0, "greatest_eV": {"here": 1.11, "at_the_same_sites_in_the_perfect_film": 1.06}, "number_over_+0.8_eV": {"here": 1, "at_the_same_sites_in_the_perfect_film": 1}}, "mean_seconds_for_one_hole_on_16_vCPUs,_with_the_last_two_starting_from_r²SCAN's_orbitals": {"the start in PBEsol": 260, "r²SCAN": 396, "LAK": 516, "HSE06": 2630}, "run_times": ["r²SCAN ground state, with core levels and field gradients, in VASP, 2 runs (180 to 181 atoms): 830 to 1,068 s each on 16 vCPUs (AMD EPYC, Intel Xeon).", "single points with a core hole in r²SCAN, then LAK, then HSE06, in VASP, 3 runs (181 atoms): 2,811 to 4,592 s each on 16 vCPUs (AMD EPYC, Intel Xeon).", "LAK ground state, with core levels and field gradients, in VASP (181 atoms): 874 s on 16 vCPUs (AMD EPYC).", "HSE06 ground state, with core levels and field gradients, in VASP (181 atoms): 3,077 s on 16 vCPUs (AMD EPYC)."]}